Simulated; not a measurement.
{"formula": "Pd6Zn5Sb", "space_group": "Cmmm", "property": "optical response and colour of a metal", "method": {"name": "r²SCAN", "program": "dft", "known_error": "In our tests on 21 metals, its reflectance near 633 nm missed the measured one by 4 percentage points in the median, but by 19 to 28 in copper, TiN and AuAl₂, and in an earlier test by 38 in VN."}, "notes": ["The spectrum is that of independent particles, without local fields or spin–orbit coupling. The free electrons' damping isn't calculated, but taken as 0.1 eV. The transitions between bands are smeared by 0.1 eV, and their lifetimes, which would smooth peaks and dips, are left out.", "A reflectance is a flat surface's at normal incidence, and the colour is that of its mirror reflection in daylight. They and ε are means over polarisations. The film is free-standing and has that mean ε, and the sunlight is AM1.5G. The sphere is far smaller than the wavelength, and a value for a range is a mean over photon energy.", "The lowest plasmon is taken as the first energy at which ε₁ rises through zero with an ε₂ under 2, or under 5 if that zero is sharp. The strongest peak of energy loss can lie far higher. Over 8 eV ε₁ often grazes zero, so the plasmon can be many eV wide, and another zero could have counted. Its energy hasn't been tested against measurement."], "values": {"unscreened_plasma_energy_of_free_electrons_eV": 5.28, "least_unscreened_plasma_energy_over_polarisations_eV": 4.84, "polarisation_of_plasmon_and_onset": "along c", "lowest_plasmon_eV": 11.95, "interband_onset_eV": null, "reflectance_percent": {"450 nm": 46, "550 nm": 47, "633 nm": 59, "650 nm": 62}, "permittivity_at_633_nm": {"ε1": -6.9, "ε2": 8.7}, "interband_ε2": {"0.5 eV": 91, "0.75 eV": 61, "1 eV": 36, "1.25 eV": 22, "1.5 eV": 14, "2 eV": 8.3, "3 eV": 9.0, "5 eV": 8.6}, "plasmonic_quality_−ε1/ε2_at_633_nm": 0.79, "colour_CIELAB": {"L*": 76, "a*": 6, "b*": 3, "C*": 7}, "sunlight_absorbed_by_an_opaque_piece_percent": 34, "daylight_through_a_10_nm_film_percent": 42, "width_of_hyperbolic_range_eV": 0.0, "absorption_of_a_small_sphere_in_water_um2_per_um3": {"400 to 700 nm": 25, "700 to 1350 nm": 4.7}, "mean_interband_ε2_from_800_to_2500_nm": 41}, "structure": {"cell": {"a": 4.125, "b": 12.45, "c": 6.886}, "sites": [["Pd", "4k", 0, 0, 0.228], ["Pd", "8n", 0, 0.332, 0.2432], ["Zn", "2b", 0.5, 0, 0], ["Zn", "4i", 0, 0.1695, 0], ["Zn", "4j", 0, 0.1743, 0.5], ["Sb", "2c", 0.5, 0, 0.5]], "relaxed_in": "r²SCAN", "starting_structure": "a calculated one from the Alexandria database"}, "ground_state": {"method": "r²SCAN", "program": "dft", "energy_above_hull_meV_per_atom": 64, "magnetic_order": "none"}, "notes_on_the_results": {"notes": ["The free electrons' plasma energy is 5.28 eV (4.8 along a, 4.9 along b and 6.0 along c). The plasmon is given for light polarised along c, where the crystal conducts best. That polarisation's ε₁ first rises through zero at 4.95 eV, but with an ε₂ of 7.0 that is too damped to count as a plasmon. The lowest zero that is sharp, or has little loss, is the plasmon at 11.95 eV.", "Up to 8 eV, the mean ε₂ of the transitions between bands has local peaks of 10 at 2.6 eV and 8.7 at 5.0 eV. For light polarised along c, the ε₂ of the transitions between bands is already over 1 at 0.3 eV, the lowest energy that is looked at, so no onset is given. A clear window, in which it stays under 1 just above the plasmon, is looked for only where the plasmon lies under 5 eV.", "At 633 nm, by axis, ε is −3.2 + 7.6i along a, −4.5 + 8.3i along b and −13 + 10i along c. Depending on the polarisation, it reflects 49% along a, 54% along b and 73% along c, a contrast of 25 points by the unrounded values.", "The absorption of a small sphere of it in water has no strong, clear peak between 0.5 and 5 eV. The sphere's plasmon needs ε₁ near −3.5 and a small ε₂.", "From 3.18 eV to 4.95 eV, ε₁ is negative for one polarisation and positive for another, and that is the widest of several such stretches. But to count as hyperbolic it has to be larger in size than ε₂ in both, and no such range is 0.05 eV wide. Within that stretch it comes nearest at 3.86 eV, where ε is 1.4 + 7.1i along a, 0.68 + 7.1i along b and −1.3 + 6.9i along c.", "The remaining notes are on the crystal's structure and ground state.", "The crystal's relaxation began in space group P2/m with 12 atoms in the primitive cell, and ended within 0.03 Å of the higher symmetry of space group Cmmm."]}, "run_times": {"this_property": ["r²SCAN single point with independent-particle optics (12 atoms, 384 k-points, 178 bands, k·p interpolation between the k-points): 4.4 min on 4 vCPUs (Intel Xeon)."]}}